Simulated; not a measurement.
{"property": "core-level binding energies and their shifts (XPS)", "surface": "α-cristobalite SiO₂(101) with 4.9 single silanols per nm²", "species": "What this step leaves on the surface.", "step": "Co-reactant's ligand exchange, on α-cristobalite SiO₂(101) with 4.9 single silanols per nm²: first TaCl₅ binds at O–H and loses Cl as HCl; and in this step H₂O replaces the grafted group's Cl with OH, releasing HCl", "equation": "O–TaCl₄* + H₂O → O–TaCl₃(OH)* + HCl", "notation": "A star marks what is bound to the surface. The atoms before a grafted atom count the surface's hydrogens that its ligands have taken, and it may be bonded to more.", "molecules": ["TaCl₅, tantalum pentachloride", "H₂O, water", "HCl, hydrogen chloride"], "structure_from": "r²SCAN+rVV10 in our DFT code relaxed it, after a search with a learned potential. Nothing here shows that the step occurs, and the product may have lower forms.", "series": ["Core levels after a step on several surfaces: first TaCl₅ binds at X–H and loses Cl as HCl; and in this step H₂O replaces the grafted group's Cl with OH, releasing HCl, changing the surface", "Core levels after a step on α-cristobalite SiO₂(101) with 4.9 single silanols per nm²: first MCl₅ binds at O–H and loses Cl as HCl; and in this step H₂O replaces the grafted group's Cl with OH, releasing HCl, changing the central atom M", "Core levels after a step on α-cristobalite SiO₂(101) with 4.9 single silanols per nm²: first TaL₅ binds at O–H and loses L as HL; and in this step H₂O replaces the grafted group's L with OH, releasing HL, changing the ligand L", "Core levels after a step on α-cristobalite SiO₂(101) with 4.9 single silanols per nm²: first TaCl₅ binds at O–H and loses Cl as HCl; and in this step HY replaces the grafted group's Cl with Y, releasing HCl, changing the molecule HY", "Core levels after a step on α-cristobalite SiO₂(101) with 4.9 single silanols per nm²: H₂O replaces one Cl of grafted TaCl₅ after another, changing the number of ligands already replaced"], "slab": "The slab was cut from the bulk crystal, with two sheets of tetrahedra. Its lowest layers are held at the bulk's places, and their cut bonds are capped with H. Its top was annealed with the learned potential PET-MAD-S 1.6, and r²SCAN+rVV10 then chose among several forms. Here its cell has 65 O, 32 Si, 16 H, Ta and 3 Cl in all, on 1.63 nm², which makes 0.61 of the added species per nm².", "definition": "A binding energy is the energy that takes one electron out of that atom's core shell, with the other electrons relaxed and the nuclei held, as in the main line of an X-ray photoelectron spectrum (XPS). It counts from the clean face's vacuum level, with the substrate's own lines held where they are on the clean face, as spectra are aligned in practice. A measured spectrum counts from the sample's Fermi level, and so lies several eV lower, so it's the distances between the lines here, the substrate's included, that compare with one. A shift is this line less the other, so that a positive one is a higher binding energy. Its initial-state part is the change in the depth of the shell's Kohn–Sham level without a hole, and its final-state part is the rest, which is negative where the hole is better screened. Satellites, multiplets and vibrations are left out.", "method": "Plane-wave PAW DFT in VASP 6.6.1, in r²SCAN, HSE06 and PBEsol, all on that one structure, with a cutoff of 450 eV, real-space projectors, Gaussian smearing of 0.05 eV, the Γ point, and the Coulomb kernel cut off across the vacuum. The PAW files are O, Si_GW, H, Ta_pv and Cl_GW. Each energy is the difference of two self-consistent total energies, with and without the hole (ΔSCF). The hole is spherical and has no spin, and the rest of the core is frozen. The runs have no spin. The electron leaves the slab. Our own classical correction turns the thin slab, with a hole in every cell, into a thick solid with one hole. It treats the hole as a charge in a layered dielectric (after Komsa and Pasquarello, Phys. Rev. Lett. 110, 095505, 2013), whose permittivity is the slab's own answer to a field in r²SCAN. With a hole the bands' fillings are held, with few or no empty bands, so VASP's warnings of too few bands and of their order are expected. The energy is minimised until a step gains under 3 meV, or for at most 16 steps (twice, if those still gain over 30), in PBEsol from the ground state's orbitals, and then in each other functional from the last one's. That aims at the state which grows out of the ground state, though where the hole pulls an empty level down, electrons can drift into it. Charges are Bader's, from critic2, and count the hole's own. They're only a rough guide to a shift, since a hole makes its atom's basin swell, and the border between two atoms of one element moves easily. So a species' gain of Bader electrons overstates what the hole draws from the slab, most of all where its atom is bonded to the surface. A bond here is a distance within about 0.4 Å of the sum of two covalent radii.", "scale": "The calculation gives only differences, so each functional is made to match one measured line of each element, which no shift depends on: Ta 4f7/2 at 21.6 eV from the Fermi level in tantalum (as given by the X-Ray Data Booklet), with HSE06 made to match r²SCAN on TaCl5 gas instead; Cl 2p3/2 at 207.39 eV in HCl gas (as given by Beach, 1985); O 1s at 539.9 eV in H2O gas (as given by Ozaki et al., 2016); Si 2p3/2 at 107.1 eV in SiH4 gas (our estimate from the 107.3 eV that Ozaki et al., 2016 give for Si 2p, which we take for the doublet's centre). ", "known_errors": "Our lab check was on OH, water and small molecules on oxides, half of them on TiO₂. r²SCAN missed 14 measured shifts between two lines of one element in one sample by 0.30 eV on average, or 11% of their mean size (HSE06 by 0.31 eV and PBEsol by 0.29 eV), and by 1.1 at most, and had the right sign in 14 of the 14 of 0.2 eV or more. It missed 4 distances between lines of unlike elements by 0.34 eV on average, or 0.16% (HSE06 by 0.26 eV and PBEsol by 0.53 eV), and by 0.5 at most. That met our own marks. It had no case like this one, with such a species on this sort of substrate, so these values' errors may be larger. A transition metal's own line in a compound is less sure: r²SCAN missed 6 measured shifts of Ti, Cr, Fe and Co between gases by 0.45 eV on average, or 18% (HSE06 by 0.30 eV). The scale of Ta is set in a metallic crystal, and carries over to other materials less well. On such scales r²SCAN's binding energies of gases were off from measurements by -0.1 to +0.1 eV for Sn, -1.2 to -0.3 eV for Ti, -1.1 to -0.3 eV for Cr, +0.3 to +0.4 eV for Fe and +0.2 to +0.9 eV for Co (at most 0.3%), and no other element was tested. A distance between such a line and another element's has that error too, and shifts between like compounds should be surer. On the molecules by which we chose the PAW files, r²SCAN's shifts differed on average from those of all-electron PySCF, whose whole core relaxes, by 0.19 eV for Ta (6%; 3 molecules; 0.07 eV in the final-state part alone), 0.09 eV for Cl (3%; 7 molecules; 0.03 eV in the final-state part alone), 0.03 eV for O (2%; 8 molecules; 0.05 eV in the final-state part alone) and 0.18 eV for Si (7%; 6 molecules; 0.11 eV in the final-state part alone). In tests on a few insulators and semiconductors, a line moved by 0.03 eV on average and 0.16 at most with the holes twice as far apart, at the same coverage (21 holes, in PBEsol); by 0.03 eV on average and 0.10 at most with a thicker slab (9 holes, in PBEsol); by 0.01 eV on average and 0.08 at most with a finer k-mesh (15 holes, in PBEsol); by 0.03 eV on average and 0.13 at most with a cutoff of 600 eV and exact projectors (9 holes, in r²SCAN). Between our thin slabs of one compound, the distance of the substrate's own lines from each other varies by up to about 0.4 eV (0.7 in SrTiO₃). No shift of a surface species from a free molecule was checked against measurements, and such a one also has the error of the face's vacuum level. The lines are for this coverage, and include the field of the species in the other cells. In three PBEsol tests outside metals, a quarter of the coverage moved a line by 0.14 to 0.37 eV, or 14 to 27% of the species' change to the vacuum level. A line also depends on its structure: bonds 0.02 Å shorter moved one molecule's Hf 4f by 0.22 eV.", "substrate": {"about": "Its own lines are of a hole on one atom near the clean slab's middle, which is only 4 Å under its outermost atoms, moved by their initial-state shifts to the mean of that element's atoms there.", "binding_energy_eV": {"Si 2p3/2": {"r²SCAN": 108.64, "HSE06": 108.69, "PBEsol": 108.4}, "O 1s": {"r²SCAN": 537.97, "HSE06": 537.95, "PBEsol": 537.94}}, "electronic_permittivity_in_the_slab's_middle_in_r²SCAN": 2.2, "change_of_the_vacuum_level_from_the_clean_face's_in_r²SCAN_eV": 0.16}, "lines": [{"line": "Ta 4f7/2", "atom": "Ta1", "which_is": "Ta in Cl3HOTa, bonded to O and 3 Cl, and to 2 O of the surface", "atoms_like_it_with_itself": 1, "bond_lengths_ang": {"O": [1.92], "Cl": [2.26, 2.38, 2.38], "surface O": [1.88, 2.38]}, "height_over_the_clean_face's_outermost_heavy_atom_ang": 1.3, "binding_energy_eV": {"r²SCAN": 33.23, "HSE06": 33.3, "PBEsol": 32.58}, "shifts": [{"from": "free TaCl5's Ta bonded to 5 Cl", "eV": {"r²SCAN": -0.61, "HSE06": -0.54, "PBEsol": -0.67}, "initial-state_part_in_r²SCAN_eV": -0.09, "final-state_part_in_r²SCAN_eV": -0.52}], "in_r²SCAN": {"bader_charge_without_and_with_the_hole_e": [2.75, 2.53], "species'_gain_of_bader_electrons_with_the_hole": 0.36, "correction_for_the_hole's_images_already_included_eV": 2.2}}, {"line": "Cl 2p3/2", "atom": "Cl2", "which_is": "Cl in Cl3HOTa, bonded to Ta", "atoms_like_it_with_itself": 2, "bond_lengths_ang": {"Ta": [2.38]}, "height_over_the_clean_face's_outermost_heavy_atom_ang": 3.0, "binding_energy_eV": {"r²SCAN": 204.75, "HSE06": 204.81, "PBEsol": 204.76}, "shifts": [{"from": "free TaCl5's Cl bonded to Ta (the mean of 5 such atoms, at 205.97 eV in r²SCAN, which lie from 205.54 to 206.26)", "eV": {"r²SCAN": -1.21, "HSE06": -1.19, "PBEsol": -1.2}, "initial-state_part_in_r²SCAN_eV": -0.78, "final-state_part_in_r²SCAN_eV": -0.43}], "in_r²SCAN": {"bader_charge_without_and_with_the_hole_e": [-0.6, 0.08], "species'_gain_of_bader_electrons_with_the_hole": 0.19, "range_of_the_like_atoms'_initial-state_shifts_from_this_one_eV": [0.0, 0.22], "correction_for_the_hole's_images_already_included_eV": 2.28}}, {"line": "Cl 2p3/2", "atom": "Cl3", "which_is": "Cl in Cl3HOTa, bonded to Ta", "atoms_like_it_with_itself": 1, "bond_lengths_ang": {"Ta": [2.26]}, "height_over_the_clean_face's_outermost_heavy_atom_ang": 2.7, "binding_energy_eV": {"r²SCAN": 205.5, "HSE06": 205.56, "PBEsol": 205.46}, "shifts": [{"from": "free TaCl5's Cl bonded to Ta (the mean of 5 such atoms, at 205.97 eV in r²SCAN, which lie from 205.54 to 206.26)", "eV": {"r²SCAN": -0.47, "HSE06": -0.44, "PBEsol": -0.5}, "initial-state_part_in_r²SCAN_eV": 0.03, "final-state_part_in_r²SCAN_eV": -0.5}], "in_r²SCAN": {"bader_charge_without_and_with_the_hole_e": [-0.48, 0.14], "species'_gain_of_bader_electrons_with_the_hole": 0.18, "correction_for_the_hole's_images_already_included_eV": 2.26}}, {"line": "O 1s", "atom": "O4", "which_is": "O in Cl3HOTa, bonded to H and Ta", "atoms_like_it_with_itself": 1, "bond_lengths_ang": {"H": [0.96], "Ta": [1.92]}, "hydrogen_bonds": ["accepted from O, 1.70 Å from the H"], "height_over_the_clean_face's_outermost_heavy_atom_ang": 1.2, "binding_energy_eV": {"r²SCAN": 538.27, "HSE06": 538.26, "PBEsol": 538.24}, "shifts": [{"from": "the substrate's own line", "eV": {"r²SCAN": 0.3, "HSE06": 0.31, "PBEsol": 0.3}, "initial-state_part_in_r²SCAN_eV": 0.76, "final-state_part_in_r²SCAN_eV": -0.46}, {"from": "free H2O's O bonded to 2 H", "eV": {"r²SCAN": -1.63, "HSE06": -1.64, "PBEsol": -1.66}, "initial-state_part_in_r²SCAN_eV": 1.35, "final-state_part_in_r²SCAN_eV": -2.98}], "in_r²SCAN": {"bader_charge_without_and_with_the_hole_e": [-1.2, -0.78], "species'_gain_of_bader_electrons_with_the_hole": 0.17, "correction_for_the_hole's_images_already_included_eV": 2.2}}, {"line": "O 1s", "atom": "O5", "which_is": "surface O bonded to H and Si, and to Ta of the species", "atoms_like_it_with_itself": 1, "bond_lengths_ang": {"H": [0.97], "Si": [1.68], "species Ta": [2.38]}, "height_over_the_clean_face's_outermost_heavy_atom_ang": 0.0, "binding_energy_eV": {"r²SCAN": 539.62, "HSE06": 539.62, "PBEsol": 539.5}, "shifts": [{"from": "the substrate's own line", "eV": {"r²SCAN": 1.64, "HSE06": 1.67, "PBEsol": 1.56}, "initial-state_part_in_r²SCAN_eV": 1.52, "final-state_part_in_r²SCAN_eV": 0.12}], "in_r²SCAN": {"bader_charge_without_and_with_the_hole_e": [-1.45, -0.88], "correction_for_the_hole's_images_already_included_eV": 2.09}}, {"line": "O 1s", "atom": "O6", "which_is": "surface O bonded to Si, and to Ta of the species", "atoms_like_it_with_itself": 1, "bond_lengths_ang": {"Si": [1.65], "species Ta": [1.88]}, "height_over_the_clean_face's_outermost_heavy_atom_ang": -0.3, "binding_energy_eV": {"r²SCAN": 537.71, "HSE06": 537.7, "PBEsol": 537.71}, "shifts": [{"from": "the substrate's own line", "eV": {"r²SCAN": -0.26, "HSE06": -0.25, "PBEsol": -0.23}, "initial-state_part_in_r²SCAN_eV": 0.68, "final-state_part_in_r²SCAN_eV": -0.94}], "in_r²SCAN": {"bader_charge_without_and_with_the_hole_e": [-1.35, -0.81], "correction_for_the_hole's_images_already_included_eV": 2.12}}], "agreement_of_the_functionals": {"shifts_whose_sign_they_agree_on": 7, "shifts_whose_sign_they_disagree_on": 0, "their_mean_span": "0.06 eV, or 6% of the shifts' mean size"}, "clean_face's_top_atoms'_binding_energies_in_r²SCAN_eV": ["O bonded to H and Si, 0.3 Å deep: 538.52", "O bonded to 2 Si, 1.3 Å deep: 538.13", "O bonded to 2 Si, 1.9 Å deep: 538.04", "O bonded to 2 Si, 2.9 Å deep: 537.98"], "structure": {"about": "In Å, with z along the outward normal. The atoms with lines are numbered, and the rest of the species and the slab's nearest atoms follow.", "cell_ang": [[12.857, 0.0, 0.0], [-2.052, 12.692, 0.0], [0.0, 0.0, 22.0]], "atoms": ["Ta1 0.00 0.00 0.00", "Cl2 1.69 0.15 1.66", "Cl3 -1.80 -0.08 1.37", "O4 0.12 1.91 -0.12", "O5 2.00 0.17 -1.29", "O6 -0.91 -0.16 -1.64", "Cl 0.39 -2.35 0.02", "H 0.75 2.44 0.37", "H 2.73 -0.14 -0.74", "Si -1.35 -0.78 -3.10", "Si 2.38 0.88 -2.76", "H -1.11 2.89 -0.81", "H 2.07 -3.12 -1.03", "O 1.06 1.72 -3.09", "O -0.92 0.32 -4.19", "O -0.54 -2.15 -3.29", "O 2.61 -0.28 -3.85", "O -1.77 3.43 -1.28", "O 3.67 1.83 -2.61", "O -2.92 -1.13 -3.23", "O 2.76 -3.47 -1.61", "Si -0.13 1.74 -4.19"]}, "run_times": ["the ground state of a slab in VASP, in PBEsol and then r²SCAN and then HSE06, with its answer to a field (117 atoms): 1,426 s on 16 vCPUs (AMD EPYC).", "a core hole of a slab in VASP, in PBEsol and then r²SCAN and then HSE06, 6 runs (117 atoms): 730 to 1,681 s each on 16 vCPUs (AMD EPYC)."]}